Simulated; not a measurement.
{"material": "amorphous SiO₂/largely crystalline HfO₂ with an oxide layer of 75% Pr and 25% Zr", "family": "dipole layers between amorphous silica and largely crystalline hafnia", "design": {"dopant": "Zr", "codopant": "Pr", "share": 75}, "added_cations_1e14_per_cm2": {"Pr": 5.44, "Zr": 1.81}, "method": "Learned potentials made this structure. NEP89 quenched the two films, and PET-MAD relaxed them, and then, with every mass set to 25 u, melted the middle of the stack at 5000 K, held it at 3200 K for 4.5 ps, cooled it to 1400 K in 9 ps and then to 100 K, and relaxed it. r²SCAN in our DFT code at 500 eV (PAW, Γ point, dipole correction) then relaxed it for up to 12 steps, towards 0.12 eV/Å. Atoms tagged 0 stayed where the potentials put them, and those tagged 2 moved as one body. The undoped stacks' and crystalline oxides' values were calculated beforehand in our DFT code, with the same PAW files. A threshold shift is the vacuum step of a blank, which is the same stack with a layer of HfO₂, less this stack's. The learned potential is poor for open 4f shells, so it melted La in place of Pr, and only the DFT relaxation tells the two apart. There Pr is trivalent, with its 4f electrons held in the core, so their levels are left out of the gap.", "check_against_measurements": "This method missed its check: for six elements, differences between mean shifts were 0.32 V off, where 0.25 was allowed and predicting no change gives 0.44. That supports a large change's direction, and not its size. The other quantities are unchecked. No measured shift was compared for Pr. No measured shift was compared for Zr.", "limits": "There is no silicon channel, gate metal or fixed charge, and the layer was put at the interface by hand. The potentials have no explicit long-range electrostatics. PET-MAD's energies favour large dipoles more than r²SCAN's do, so it probably exaggerates differences between layers. The slab's free faces can set its gap. The melt's height is fixed by an assumed volume for each oxide, which the added thickness mostly repeats.", "note": "This is one small glass. Its step scatters from glass to glass by 0.6 to 1.2 V, depending on the layer, so only the mean of many is a prediction. A state's shares are as our DFT code divides it among the atoms, and another division would give other shares.", "caution": "Some of these results are doubtful; see the notes after them.", "zero_of_the_shifts": "The blank only adds HfO₂ to HfO₂, which should shift nothing, yet its vacuum step lies 0.26 ± 0.05 V from that of the stack with no layer, for an unknown cause. So the zero of these shifts is unsure by about that much, and those from the blank were mostly more negative than the measured ones.", "threshold_shift_of_all_cells_V": {"mean": -0.411, "standard_error": 0.062, "cells": 128, "mean_from_the_stack_with_no_layer": -0.146}, "r2SCAN": {"vacuum_step_hafnia_less_silica_eV": -0.99, "slab_gap_eV": 4.521, "highest_filled_state_shares": {"O": 0.95, "Si": 0.0, "Hf": 0.04, "Pr": 0.0, "Zr": 0.0}, "lowest_empty_state_shares": {"O": 0.39, "Si": 0.0, "Hf": 0.61, "Pr": 0.0, "Zr": 0.0}, "threshold_shift_V": 0.074, "largest_force_left_eV_per_angstrom": 0.237, "dopants": {"Pr": {"effective_coordination_number": 5.95, "oxygen_bond_angstrom": 2.447, "share_of_its_oxygens_on_Si": 0.52, "share_of_its_oxygens_on_Hf": 0.48}, "Zr": {"effective_coordination_number": 5.54, "oxygen_bond_angstrom": 2.11, "share_of_its_oxygens_on_Si": 0.25, "share_of_its_oxygens_on_Hf": 0.67}}, "Si_O_Si_bridges": 41, "oxygens_on_one_Si": 14, "O_O_bonds": 0}, "structure_from_the_learned_potentials": {"cell_angstrom": [10.5, 10.5, 30.0], "elements": "O O O O O O O O O O Si O O Si O Si O Si Si Si O O Si O Si Si O O O O O O O O O Si Si Si Si O O O O Si Si Si Si O O O O O O Si O Si Si Si O Si Si O O O Si O O O O O O O O O Hf O O Hf O O O O Hf Hf O Hf Hf O O O O O O O Hf Hf Hf O O O Hf O O O O Hf O O O O O Hf Hf O O O O Hf O O O Hf Hf O O Hf Hf O O O Hf O Hf O O Hf Hf O Hf O Hf O O O O O Pr O Pr Pr O O O Pr O O Pr O Pr O Zr O O Zr O", "tags": "111111010110011001101100110001111110100000001100101011010100010101000000212212122222111121121111122112211112221212222211212122112222211111212211111111111111111111111", "positions_angstrom": [[1.544, 4.824, 12.136], [0.487, 7.549, 11.363], [6.202, 9.596, 13.108], [1.148, 0.51, 10.379], [9.541, 5.018, 11.425], [0.152, 2.636, 11.461], [4.453, 9.65, 7.013], [9.448, 9.704, 11.083], [8.537, 1.467, 6.564], [8.444, 7.22, 10.641], [2.997, 9.691, 13.658], [7.376, 3.233, 5.251], [0.946, 4.693, 7.253], [5.004, 1.531, 16.47], [5.644, 0.163, 10.842], [6.876, 3.673, 9.175], [5.668, 2.308, 6.776], [3.166, 2.332, 13.043], [1.419, 2.118, 10.566], [7.638, 4.477, 6.292], [7.411, 4.789, 10.173], [6.98, 2.116, 9.676], [7.037, 1.801, 6.036], [3.736, 7.984, 9.072], [0.625, 3.008, 14.766], [10.332, 10.245, 9.798], [4.227, 7.091, 6.665], [0.634, 2.072, 6.845], [2.06, 8.692, 7.146], [9.045, 8.096, 13.142], [3.8, 9.118, 12.271], [4.073, 6.122, 10.859], [7.76, 0.539, 14.787], [2.733, 2.3, 11.473], [10.152, 3.86, 13.729], [10.15, 5.696, 7.277], [9.49, 8.038, 11.585], [1.544, 3.213, 7.582], [5.978, 0.838, 9.423], [6.539, 0.26, 5.659], [0.088, 8.867, 8.979], [5.784, 6.479, 8.642], [7.687, 3.846, 7.79], [4.573, 2.698, 7.902], [5.343, 9.358, 11.743], [4.863, 7.074, 9.874], [0.469, 8.68, 7.397], [9.09, 5.178, 6.152], [5.744, 8.104, 10.82], [5.279, 3.87, 8.817], [2.175, 3.043, 14.148], [10.352, 9.984, 6.621], [4.836, 7.605, 19.069], [6.375, 10.187, 14.599], [9.738, 0.863, 8.751], [0.126, 4.123, 12.186], [5.798, 6.813, 7.034], [8.757, 5.7, 10.205], [4.536, 1.378, 8.858], [9.944, 0.983, 7.151], [3.575, 8.362, 7.483], [3.186, 0.783, 13.509], [6.461, 5.6, 6.205], [5.18, 0.656, 15.108], [6.073, 9.755, 6.876], [4.553, 3.152, 13.14], [9.519, 5.755, 8.77], [6.605, 8.215, 6.724], [3.15, 3.108, 7.241], [6.627, 10.364, 8.292], [1.504, 2.949, 9.17], [10.481, 7.232, 6.88], [4.743, 1.398, 22.931], [9.991, 10.261, 20.843], [1.241, 8.119, 24.321], [1.238, 9.373, 22.738], [7.666, 9.98, 18.819], [6.49, 5.534, 23.221], [1.448, 9.249, 13.576], [1.243, 6.648, 22.933], [6.489, 4.16, 24.691], [8.237, 9.375, 22.738], [9.99, 5.536, 23.221], [4.743, 2.867, 24.323], [0.852, 7.717, 19.461], [1.323, 3.872, 20.637], [10.266, 1.267, 19.291], [1.506, 10.35, 19.005], [8.24, 6.65, 22.931], [6.499, 7.99, 20.886], [1.387, 2.446, 18.932], [1.244, 4.122, 22.741], [4.744, 10.419, 19.182], [6.519, 0.033, 21.095], [2.986, 6.568, 19.362], [1.411, 9.21, 20.668], [3.151, 1.26, 19.314], [2.992, 1.72, 24.748], [2.99, 4.161, 24.699], [2.996, 0.038, 21.088], [8.325, 3.718, 20.622], [9.986, 1.721, 24.748], [2.992, 6.971, 24.749], [6.42, 5.264, 20.975], [5.083, 3.128, 16.114], [5.18, 4.371, 14.581], [6.515, 2.762, 20.842], [6.49, 9.411, 24.696], [8.241, 1.403, 22.922], [4.741, 6.65, 22.929], [6.855, 6.769, 17.346], [9.988, 0.285, 23.222], [4.746, 3.922, 20.576], [6.489, 6.969, 24.748], [9.99, 6.971, 24.747], [4.747, 9.374, 22.736], [4.738, 4.122, 22.74], [2.99, 0.285, 23.221], [3.038, 8.0, 20.839], [10.145, 2.681, 20.852], [1.24, 1.398, 22.938], [4.788, 9.051, 20.618], [4.742, 8.119, 24.321], [8.618, 7.5, 19.662], [2.991, 9.412, 24.69], [8.241, 2.869, 24.317], [6.446, 1.263, 19.397], [4.81, 2.487, 19.08], [8.241, 4.127, 22.735], [6.495, 1.718, 24.746], [8.24, 8.12, 24.322], [9.989, 4.163, 24.692], [6.493, 0.282, 23.22], [2.966, 5.278, 21.107], [8.36, 2.074, 19.241], [10.022, 6.159, 18.987], [8.098, 9.183, 20.611], [9.407, 9.084, 15.809], [1.241, 2.871, 24.325], [8.298, 4.97, 19.039], [2.992, 5.533, 23.226], [9.986, 9.412, 24.693], [10.074, 5.244, 21.019], [4.345, 5.081, 18.904], [9.873, 0.501, 17.507], [6.631, 8.98, 15.69], [4.779, 7.449, 16.379], [6.571, 5.714, 14.614], [0.971, 8.757, 17.013], [2.726, 3.978, 17.03], [0.728, 3.79, 16.161], [3.608, 8.88, 14.917], [10.092, 6.81, 17.12], [2.385, 6.849, 12.204], [3.035, 2.718, 20.823], [1.387, 5.116, 18.976], [8.358, 6.938, 15.367], [3.52, 1.388, 17.157], [9.854, 10.367, 13.597], [6.387, 1.147, 17.278], [6.719, 6.546, 19.314], [0.173, 1.482, 14.846], [3.772, 5.441, 15.346], [8.167, 10.354, 16.788], [2.665, 7.211, 17.464]]}, "structure_after_r2SCAN": {"cell_angstrom": [10.5, 10.5, 30.0], "elements": "O O O O O O O O O O Si O O Si O Si O Si Si Si O O Si O Si Si O O O O O O O O O Si Si Si Si O O O O Si Si Si Si O O O O O O Si O Si Si Si O Si Si O O O Si O O O O O O O O O Hf O O Hf O O O O Hf Hf O Hf Hf O O O O O O O Hf Hf Hf O O O Hf O O O O Hf O O O O O Hf Hf O O O O Hf O O O Hf Hf O O Hf Hf O O O Hf O Hf O O Hf Hf O Hf O Hf O O O O O Pr O Pr Pr O O O Pr O O Pr O Pr O Zr O O Zr O", "tags": "111111010110011001101100110001111110100000001100101011010100010101000000212212122222111121121111122112211112221212222211212122112222211111212211111111111111111111111", "positions_angstrom": [[1.713, 4.897, 11.948], [0.769, 7.805, 11.379], [6.748, 9.511, 12.884], [1.191, 0.504, 10.386], [9.65, 4.909, 11.39], [0.369, 2.602, 11.591], [4.453, 9.65, 7.013], [9.495, 9.75, 11.035], [8.537, 1.467, 6.564], [8.643, 7.182, 10.725], [3.594, 9.745, 13.755], [7.376, 3.233, 5.251], [0.946, 4.693, 7.253], [6.038, 1.971, 15.864], [5.685, 0.21, 10.86], [6.876, 3.673, 9.175], [5.668, 2.308, 6.776], [3.491, 2.354, 12.855], [1.538, 2.114, 10.554], [7.638, 4.477, 6.292], [7.447, 4.782, 10.193], [6.988, 2.118, 9.654], [7.037, 1.801, 6.036], [3.736, 7.984, 9.072], [0.962, 3.104, 14.734], [10.366, 10.264, 9.763], [4.227, 7.091, 6.665], [0.634, 2.072, 6.845], [2.06, 8.692, 7.146], [9.394, 8.286, 13.076], [4.268, 8.995, 12.428], [4.304, 6.257, 11.003], [8.598, 0.574, 14.084], [2.928, 2.235, 11.328], [10.492, 4.059, 13.768], [10.15, 5.696, 7.277], [9.707, 8.11, 11.522], [1.544, 3.213, 7.582], [5.978, 0.838, 9.423], [6.539, 0.26, 5.659], [0.088, 8.867, 8.979], [5.784, 6.479, 8.642], [7.687, 3.846, 7.79], [4.573, 2.698, 7.902], [5.698, 9.336, 11.687], [4.939, 7.154, 9.861], [0.469, 8.68, 7.397], [9.09, 5.178, 6.152], [5.967, 8.19, 10.607], [5.279, 3.87, 8.817], [2.432, 3.003, 13.937], [10.352, 9.984, 6.621], [5.94, 7.849, 18.539], [7.185, 10.314, 14.225], [9.738, 0.863, 8.751], [0.337, 4.162, 12.172], [5.798, 6.813, 7.034], [8.83, 5.657, 10.232], [4.536, 1.378, 8.858], [9.944, 0.983, 7.151], [3.575, 8.362, 7.483], [3.505, 0.803, 13.377], [6.461, 5.6, 6.205], [6.071, 0.953, 14.579], [6.073, 9.755, 6.876], [4.843, 3.191, 12.827], [9.519, 5.755, 8.77], [6.605, 8.215, 6.724], [3.15, 3.108, 7.241], [6.627, 10.364, 8.292], [1.504, 2.949, 9.17], [10.481, 7.232, 6.88], [5.937, 1.647, 22.369], [11.18, 10.523, 20.277], [2.435, 8.368, 23.759], [2.432, 9.622, 22.176], [8.822, 10.336, 18.201], [7.684, 5.784, 22.658], [2.101, 9.084, 13.815], [2.437, 6.897, 22.371], [7.683, 4.409, 24.129], [9.431, 9.624, 22.176], [11.184, 5.785, 22.659], [5.937, 3.117, 23.76], [1.993, 7.941, 18.957], [2.497, 4.085, 20.109], [11.462, 1.509, 18.731], [2.775, 10.565, 18.444], [9.434, 6.9, 22.368], [7.674, 8.31, 20.311], [2.576, 2.692, 18.413], [2.438, 4.371, 22.179], [5.935, 10.693, 18.584], [7.711, 0.335, 20.513], [4.133, 6.785, 18.859], [2.602, 9.461, 20.103], [4.344, 1.526, 18.764], [4.186, 1.969, 24.186], [4.184, 4.41, 24.137], [4.21, 0.29, 20.539], [9.538, 3.948, 20.064], [11.18, 1.97, 24.186], [4.186, 7.22, 24.186], [7.541, 5.543, 20.456], [5.997, 3.553, 15.388], [5.748, 4.739, 13.841], [7.741, 3.033, 20.257], [7.684, 9.66, 24.134], [9.435, 1.652, 22.36], [5.935, 6.899, 22.367], [7.813, 6.882, 16.896], [11.182, 0.534, 22.659], [5.914, 4.169, 20.018], [7.683, 7.218, 24.186], [11.184, 7.22, 24.185], [5.941, 9.623, 22.174], [5.932, 4.372, 22.178], [4.184, 0.534, 22.659], [4.204, 8.26, 20.307], [11.32, 2.902, 20.336], [2.434, 1.647, 22.376], [5.941, 9.336, 20.036], [5.936, 8.368, 23.758], [9.764, 7.805, 19.061], [4.185, 9.661, 24.128], [9.435, 3.118, 23.755], [7.632, 1.56, 18.786], [5.997, 2.744, 18.57], [9.435, 4.376, 22.173], [7.689, 1.967, 24.183], [9.434, 8.369, 23.76], [11.183, 4.412, 24.13], [7.687, 0.532, 22.658], [4.126, 5.513, 20.567], [9.586, 2.361, 18.59], [11.159, 6.405, 18.467], [9.267, 9.509, 19.99], [10.293, 9.324, 15.383], [2.435, 3.12, 23.763], [9.439, 5.251, 18.542], [4.186, 5.782, 22.663], [11.18, 9.662, 24.131], [11.242, 5.479, 20.48], [5.44, 5.285, 18.356], [11.138, 0.489, 17.103], [7.462, 9.264, 15.426], [5.76, 7.568, 15.909], [7.059, 6.143, 14.233], [2.015, 8.948, 16.509], [3.514, 4.242, 16.5], [1.319, 3.847, 16.092], [4.251, 9.313, 15.138], [11.153, 6.971, 16.575], [2.618, 6.882, 12.374], [4.215, 2.959, 20.3], [2.495, 5.32, 18.457], [9.197, 7.16, 15.148], [4.592, 1.878, 16.642], [10.672, 10.382, 13.216], [7.473, 1.628, 16.627], [7.864, 6.81, 18.855], [0.255, 1.648, 14.833], [4.254, 5.69, 14.562], [9.354, 10.874, 16.166], [3.7, 7.196, 16.947]]}, "notes_on_the_results": {"known_limit": "Where our DFT code holds a lanthanide's 4f shell in the core, it uses pslibrary's PAW files with an added f projector. That projector was set by agreement with VASP, so a repeat in VASP isn't wholly independent. "}, "run_times": ["melt and quench of 2 cells with the learned potential PET-MAD, 64 runs (165 atoms): 2,134 to 5,197 s each on 4 vCPUs (AMD EPYC, Intel Xeon).", "r²SCAN relaxation in our DFT code, 128 runs (165 atoms): 143 to 984 s each on 16 vCPUs (AMD EPYC, Intel Xeon).", "HSE06 single point in our DFT code, 4 runs (165 atoms): 661 to 1,002 s each on 16 vCPUs (AMD EPYC, Intel Xeon)."]}